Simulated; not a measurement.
{"formula": "BaSrAg2", "space_group": "Amm2", "property": "optical response and colour of a metal", "method": {"name": "r²SCAN", "program": "dft", "known_error": "In our tests on 21 metals, its reflectance near 633 nm missed the measured one by 4 percentage points in the median, but by 19 to 28 in copper, TiN and AuAl₂, and in an earlier test by 38 in VN."}, "notes": ["The spectrum is that of independent particles, without local fields or spin–orbit coupling. The free electrons' damping isn't calculated, but taken as 0.1 eV. The transitions between bands are smeared by 0.1 eV, and their lifetimes, which would smooth peaks and dips, are left out.", "A reflectance is a flat surface's at normal incidence, and the colour is that of its mirror reflection in daylight. They and ε are means over polarisations. The film is free-standing and has that mean ε, and the sunlight is AM1.5G. The sphere is far smaller than the wavelength, and a value for a range is a mean over photon energy. The dip is the lowest clear local minimum from 390 to 750 nm, and its place is only rough.", "r²SCAN puts the filled d bands of Ag too high, so any transitions from them begin too low, in a true metal by some tenths of an eV.", "The lowest plasmon is taken as the first energy at which ε₁ rises through zero with an ε₂ under 2, or under 5 if that zero is sharp. The strongest peak of energy loss can lie far higher."], "structure": {"cell": {"a": 4.864, "b": 4.571, "c": 12.269}, "sites": [["Ba", "2a", 0, 0, 0], ["Sr", "2b", 0.5, 0, 0.2774], ["Ag", "2a", 0, 0, 0.7111], ["Ag", "2b", 0.5, 0, 0.5787]], "relaxed_in": "r²SCAN", "starting_structure": "a calculated one from the Alexandria database"}, "values": {"unscreened_plasma_energy_of_free_electrons_eV": 3.71, "least_unscreened_plasma_energy_over_polarisations_eV": 3.02, "polarisation_of_plasmon_and_onset": "along a", "lowest_plasmon_eV": 7.67, "interband_onset_eV": null, "reflectance_percent": {"450 nm": 53, "550 nm": 49, "633 nm": 56, "650 nm": 57}, "permittivity_at_633_nm": {"ε1": -5.4, "ε2": 9.0}, "dip_in_reflectance": {"wavelength_nm": 540, "reflectance_percent": 49}, "interband_ε2": {"0.5 eV": 41, "0.75 eV": 41, "1 eV": 23, "1.25 eV": 17, "1.5 eV": 13, "2 eV": 8.5, "3 eV": 4.1, "5 eV": 2.9}, "plasmonic_quality_−ε1/ε2_at_633_nm": 0.6, "colour_CIELAB": {"L*": 77, "a*": 3, "b*": -2, "C*": 4}, "sunlight_absorbed_by_an_opaque_piece_percent": 40, "daylight_through_a_10_nm_film_percent": 45, "width_of_hyperbolic_range_eV": 0.0, "absorption_of_a_small_sphere_in_water_um2_per_um3": {"400 to 700 nm": 42, "700 to 1350 nm": 8.3}, "mean_interband_ε2_from_800_to_2500_nm": 26}, "ground_state": {"method": "r²SCAN", "program": "dft", "energy_above_hull_meV_per_atom": 8, "magnetic_order": "none"}, "notes_on_the_results": {"notes": ["The free electrons' plasma energy is 3.71 eV (4.3 along a, 3.7 along b and 3.0 along c). The plasmon is given for light polarised along a, where the crystal conducts best. That polarisation's ε₁ first rises through zero at 4.16 eV, but with an ε₂ of 2.0 that is too damped to count as a plasmon. With such a loss a zero counts only if its width is under a fifth of its energy, and this one's width is 1.33 eV. The lowest zero that is sharp, or has little loss, is the plasmon at 7.67 eV. By axis, the lowest plasmons are: 7.67 eV (a zero at 4.16 eV is too damped) along a, 7.68 eV (a zero at 4.15 eV is too damped) along b and 4.52 eV (a zero at 0.45 eV is too damped) along c.", "Up to 8 eV, the mean ε₂ of the transitions between bands has local peaks of 41 at 0.6 eV and 3.3 at 5.4 eV. For light polarised along a, the ε₂ of the transitions between bands is already over 1 at 0.3 eV, the lowest energy that is looked at, so no onset is given. A clear window, in which it stays under 1 just above the plasmon, is looked for only where the plasmon lies under 5 eV.", "At 633 nm, depending on the polarisation, it reflects 59% along a, 56% along b and 54% along c, a contrast of 6 points by the unrounded values.", "Between 0.5 and 5 eV, a small sphere of it in water absorbs with its most prominent peak at 3.87 eV, where its cross-section for each volume is 93 μm² per μm³ and ε is −2.5 + 2.8i for the polarisation that absorbs most. The sphere's plasmon needs ε₁ near −3.5 and a small ε₂.", "From 5.35 eV to 6.04 eV, ε₁ is negative for one polarisation and positive for another, and that is the widest of several such stretches. But to count as hyperbolic it has to be larger in size than ε₂ in both, and no such range is 0.05 eV wide. Within that stretch it comes nearest at 5.60 eV, where ε is −0.26 + 2.8i along a, 0.42 + 3.6i along b and −0.17 + 3.3i along c."]}, "run_times": {"this_property": ["r²SCAN single point with independent-particle optics (4 atoms, 480 k-points, 240-point k-mesh for the optics, 77 bands, k·p interpolation between the k-points): 45 s on 4 vCPUs (AMD EPYC)."]}}